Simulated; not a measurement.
{"formula": "YMoFe", "space_group": "R-3m", "property": "magnetic ground state among collinear orders", "method": {"name": "r²SCAN", "program": "dft", "known_error": "On metals of V to Ni other than oxides and halides in our tests, it told rightly whether a magnet has a net moment or is an antiferromagnet in 82 of 96, made strong magnets' net moments 14% too large on average, and gave moments to 13 of 22 that have no magnetic order. Its competing phases and elements may have used any of our builds. Put on one zero, their energies agreed within 0.13 meV per atom in nine of ten, but about one magnetic run in fifty ended in another state."}, "notes": ["The moments are spins alone, and a site's is that within a sphere whose radius is about 0.4 of its atom's shortest bond.", "A label such as Y1 counts that element's sites, in the structure's order.", "The polarisation is averaged over about 0.1 eV.", "Moments that are too large can reverse the polarisation's sign, as they do in iron.", "r²SCAN puts the magnetic metals Cr, Fe and Co too low in energy beside many of their compounds, so one that has been made can seem unstable, most of all where that element is among its competing phases.", "In our tests r²SCAN made most magnetic metals' net moments too large, a few by over half. A weak moment can be several times too large, and even a large one may not be real."], "caution": "Some of these results are doubtful; see the notes after them.", "values": {"magnetic_order": "ferrimagnetic", "kind_of_order_is_decided_in_this_method": true, "net_moment_μB_per_formula_unit": 1.15, "magnetisation_T": 0.24, "site_moments_μB": {"Y1": -0.28, "Y2": 0.11, "Y3": -0.45, "Fe1": -2.92, "Fe2": 2.7, "Fe3": 2.66}, "spin_polarisation_at_fermi_level_percent": 0, "list_of_orders": [{"order": "the ground state's order (spins opposed in none of the Fe2–Fe3 pairs at 2.53 Å, all of the Fe1–Fe2 pairs at 4.75 Å and all of the Fe1–Fe3 pairs at 6.94 Å)", "energy_meV_per_magnetic_atom": -32}, {"order": "parallel spins", "energy_meV_per_magnetic_atom": 0}, {"order": "spins opposed in half of the Fe2–Fe3 pairs at 2.53 Å, half of the Fe1–Fe2 pairs at 4.75 Å and all of the Fe1–Fe3 pairs at 6.94 Å", "energy_meV_per_magnetic_atom": 92}, {"order": "spins opposed in all of the Fe2–Fe3 pairs at 2.53 Å, all of the Fe1–Fe2 pairs at 4.75 Å and none of the Fe1–Fe3 pairs at 6.94 Å", "energy_meV_per_magnetic_atom": 213}]}, "structure": {"cell": {"a": 5.314, "c": 40.526}, "sites": [["Y", "6c", 0, 0, 0.2327], ["Y", "6c", 0, 0, 0.3191], ["Y", "6c", 0, 0, 0.4609], ["Mo", "18h", 0.1653, 0.8347, 0.6094], ["Fe", "3a", 0, 0, 0], ["Fe", "6c", 0, 0, 0.1165], ["Fe", "9d", 0.5, 0, 0.5]], "relaxed_in": "r²SCAN", "starting_structure": "a calculated one from the Alexandria database"}, "ground_state": {"method": "r²SCAN", "program": "dft", "energy_above_hull_meV_per_atom": 111}, "notes_on_the_results": {"notes": ["By their coarse meshes of k-points, the list's energies can be several meV off.", "Spins are parallel out to 4.60 Å, and opposed in all of the Fe1–Fe2 pairs at 4.72 Å and in none of the Fe2–Fe2 pairs at 5.10 Å.", "This is the lowest state found from 16 collinear starts. The list's distances and energies, per Fe, are from rougher runs with fewer k-points, on the structure relaxed from parallel spins. With the two compared states relaxed and with the full k-points, this state lies 33 meV per Fe below parallel spins. The list leaves out further states, from +104 up."]}}